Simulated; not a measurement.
{"reaction": "[WO(OH)₂(H₂O)₃]²⁺ + H⁺ + e⁻ ⇌ [WO(OH)(H₂O)₄]²⁺", "what": "Reduction of W(VI) with only water's ligands, at a net charge of +2, to W(V), with a proton for each electron", "about": "An equilibrium in water at 25 °C and infinite dilution, of the sort that decides what wet etches, cleans and polishes dissolve and keep in solution. A complex here has one central atom, and is given in its lowest form found, with whatever number of bound waters that has. Ions and ligands are crossed to fill series, so many of these species would really precipitate, polymerise or react further, or form too slowly to be seen, and none of that is considered.", "series": ["Reduction of M(VI) with only water's ligands, at a net charge of +2, to M(V), with a proton for each electron", "Reduction of W(VI) with only water's ligands, at a net charge of q, to W(V), with a proton for each electron"], "method": {"solvent": "There are two models of the water, both inside a continuum. The fuller one gives each solute 12 explicit outer waters, beyond any that are bound to its centre. The other has no outer waters. The continuum has no hydrogen bonds, and hydrates small or highly charged ions too weakly, so without outer waters a reaction that neutralises charge is often too favourable by many powers of ten.", "structures": "The learned potential OrbMol-v2, with a cheap continuum and corrections from DFT, searched the number of bound waters, the donors, the protons' places, the shape and the conformation. The lowest forms were then relaxed in B3LYP-D4 by PySCF, in C-PCM water with SMD's radii, with def2-SVP on H to F, def2-TZVP on heavier atoms (less the main groups' f functions), and diffuse functions on N, chalcogens and halogens. They were ranked by their free energy in ωB97M-V, the main method, less 8 kJ/mol for each bound water, which is our estimate of its gain from outer waters. The lowest was given outer waters, as were any close second and any likely form with one or two more bound waters, which may last only among outer ones. The lowest of those was then taken, by that method and the potential's vibrations, or by DFT's own where those were in doubt. It's used in every method. The model with no outer waters uses the form from which that cluster was begun, which needn't be its own lowest. Except under its clusters, a species is described below as it is with no outer waters.", "outer_waters": "The learned potential searched about 250 arrangements of the outer waters on that form, and B3LYP-D4 relaxed the whole of the likeliest cluster in which the solute keeps its protons and ligands. Its vibrations are from one-sided differences of DFT's forces, less the potential's estimate of their anharmonic error. A solute X has the chemical potential of X(H₂O)₁₂, less that of (H₂O)₁₂ at a twelfth of the liquid's concentration. One minimum so stands for the liquid's many arrangements. Bound waters may come off as it relaxes, which leaves more than 12 outer ones, and those further ones are subtracted at water's own chemical potential. The solute's conformation isn't searched again among the waters, so it may keep an inner hydrogen bond that they would really open. A free ligand, or an ion with only water's ligands, usually has the mean of two or three independent searches. Any CCSD(T) value with outer waters is ωB97M-V's, plus what CCSD(T) changes in the reaction without them, in which each proton is for this counted as H₃O⁺ less H₂O. There is none if a species has another form among the waters.", "free_energies": "All methods share the terms for nuclear motion: a rigid rotor with B3LYP-D4's unscaled harmonic vibrations, from differences of its forces, with Grimme's free-rotor entropy for modes under about 100 cm⁻¹. Small imaginary wavenumbers, which waters' nearly free turns often give, count as real. The terms include the spin's multiplicity and the symmetry number, which for a complex and its clusters is that of its donors on the nearest ideal polyhedron, halved if it's chiral and its ligand isn't. A linear complex has the whole molecule's, if that is larger. Other forms, conformers and orbital degeneracy aren't counted. Solutes are at 1 mol/L, and water is the pure liquid.", "stand_ins": "So it searched again, with a closed-shell element standing in for the centre, for the outer waters of [WO(OH)₂(H₂O)₃]²⁺, and for the outer waters of [WO(OH)(H₂O)₄]²⁺. DFT relaxed both results with the real element, and the second was taken if it was clearly lower or a new form.", "energies": "Final energies are single points by PySCF, in the def2-TZVPD basis with density fitting, in SMD's continuum of water at 25 °C, with SMD18's radii for Br and I and at least 2 Å for each metal. Elements past Kr have def2's scalar-relativistic core potentials, and there is no other relativity, no spin–orbit coupling and no counterpoise correction. The second continuum is C-PCM, with 1.2 times the van der Waals radii (1.32 Å for H, and at least 2.4 Å for metals) and no surface tensions. The values in a vacuum are on the same structures. There most ions with two or more negative charges don't bind their last electrons, which only the basis holds in. Open shells are unrestricted. Several fillings of the centre's open shell were tried where its levels lie close.", "water": "With outer waters, a water molecule's chemical potential is the step from (H₂O)₁₂ to (H₂O)₁₃, by the means of about 16 searches of each. Without them, it's that of one molecule in the continuum, at 55.34 mol/L.", "electrons": "The electron is at the standard hydrogen electrode, with H₂ gas at 1 bar calculated in the same method.", "properties": "Charges, spins and Wiberg's bond orders are of ωB97M-V's orbitals in SMD, in intrinsic atomic orbitals that are built on the free atoms' Hartree–Fock orbitals. The frontier levels are that calculation's too, where the lowest empty one is often a diffuse state, and the dipole is about the centre of mass.", "tests": "Of 464 species that were searched again with twice the starts, 13 came out over 14 kJ/mol lower with outer waters, which is 2.5 powers of ten in a constant, and 13 as much higher. The largest fall was 25 kJ/mol. Of 925 searches of outer waters on ions that had several, 1 ended over 25 kJ/mol above their middle one, or the lower of two. Such a stray is left out, but wouldn't be noticed in a complex with a ligand, which nearly always has only one. In 189 reactions with no outer waters, ωB97M-V/def2-QZVPPD was 2.9 kJ/mol from the main method on average (4.2% of their free energies' mean size). In 189 reactions with no outer waters, ωB97M-V by Psi4 was 0.9 kJ/mol from the main method on average (1.3% of their free energies' mean size).", "runs": "The runs below include those on rival forms, whose warnings needn't apply to the forms that are used."}, "results": [{"model": "with 12 outer waters", "equation": "[WO(OH)₂(H₂O)₃]²⁺ + H⁺ + e⁻ ⇌ [WO(OH)(H₂O)₄]²⁺", "known_error": "Against 76 potentials that were measured, or follow from measured constants, ωB97M-V's values with 12 outer waters were 0.20 V off on average (34% of their mean size), with a mean error of +0.12. The other methods' average misses were: PBE0-D3(BJ) 0.19, r²SCAN-D4 0.31, CCSD(T) 0.08 (on 12). Between like-charged cases that differ only in the ion or the ligand, the 104 changes were off by 35% of their measured mean size, and 96% of the 83 of 0.2 V or more had the right sign. Within one oxidation state, the 46 changes were off by 14% of their measured mean size, and 100% of the 35 of 0.2 V or more had the right sign. The check of ωB97M-V, whose marks were 0.3 V, 50% and 85%, was passed. For the 7 with this case's charges, the mean error was +0.11, with a standard deviation of 0.21. For the 47 with only water's ligands, the mean error was +0.14, with a standard deviation of 0.27. Too few have this ion to give an error for those.", "scatter": "Independent searches of one solute's outer waters scatter by about 6 kJ/mol, which here is a standard deviation of about 0.05 in the value.", "standard potential against the hydrogen electrode, in V": {"ωB97M-V": 0.06, "PBE0-D3(BJ)": -0.07, "r²SCAN-D4": -0.42}, "agreement": "The 3 methods differ in sign, and span 0.48. They share the structures and the model of the water, whose errors aren't in that spread."}, {"model": "with no outer waters", "equation": "[WO(OH)₂(H₂O)₃]²⁺ + H⁺ + e⁻ ⇌ [WO(OH)(H₂O)₄]²⁺", "known_error": "Against 76 potentials that were measured, or follow from measured constants, ωB97M-V's values with no outer waters were 0.47 V off on average (83% of their mean size), with a mean error of +0.43. The other methods' average misses were: PBE0-D3(BJ) 0.36, r²SCAN-D4 0.27, LC-ωPBE-D3(BJ) 0.44, CCSD(T) 0.29 (on 12). Between like-charged cases that differ only in the ion or the ligand, the 104 changes were off by 29% of their measured mean size, and 99% of the 83 of 0.2 V or more had the right sign. Within one oxidation state, the 46 changes were off by 18% of their measured mean size, and 100% of the 35 of 0.2 V or more had the right sign. The check of ωB97M-V, whose marks were 0.3 V, 50% and 85%, was missed. For the 7 with this case's charges, the mean error was +0.40, with a standard deviation of 0.06. For the 47 with only water's ligands, the mean error was +0.43, with a standard deviation of 0.37. Too few have this ion to give an error for those.", "standard potential against the hydrogen electrode, in V": {"ωB97M-V": 0.15, "PBE0-D3(BJ)": 0.05, "r²SCAN-D4": -0.27, "LC-ωPBE-D3(BJ)": 0.23}, "agreement": "The 4 methods differ in sign, and span 0.50, or 333% of ωB97M-V's value. They share the structures and the model of the water, whose errors aren't in that spread.", "in_another_continuum": {"ωB97M-V in C-PCM": 0.2}}], "change_per_unit_of_pH_V": -0.059, "free_energy's_parts_kJ_per_mol, with H₂ as the reductant": {"ωB97M-V energy in a vacuum": -58.9, "ωB97M-V SMD solvation": 22.6, "B3LYP-D4 nuclear motion, with spin and symmetry": 21.5, "total with no outer waters": -14.8, "ωB97M-V change to the model with outer waters": 8.8, "total with 12 outer waters": -5.9}, "species": [{"species": "[WO(OH)₂(H₂O)₃]²⁺", "spin": "singlet", "coordination_number": 6, "shape": "distorted octahedral", "opposite_each_other": ["H₂O and O", "H₂O and OH", "H₂O and OH"], "bonds_to_the_centre": [{"donor": "O", "B3LYP-D4_lengths_Å": [1.693], "ωB97M-V_bond_orders": [1.96]}, {"donor": "OH", "B3LYP-D4_lengths_Å": [1.847, 1.849], "ωB97M-V_bond_orders": [1.06, 1.05]}, {"donor": "H₂O", "B3LYP-D4_lengths_Å": [2.125, 2.142, 2.24], "ωB97M-V_bond_orders": [0.4, 0.38, 0.27]}], "ωB97M-V_charges_e": {"W": 2.18, "OH, on average": -0.22, "O": -0.49, "H₂O, on average": 0.25}, "most_positive_proton": {"on": "O", "ωB97M-V_charge_e": 0.472, "B3LYP-D4_bond_length_Å": 0.976}, "ωB97M-V_levels_eV": {"highest filled": -12.545, "lowest empty": -0.963}, "ωB97M-V_dipole_D": 17.21, "ωB97M-V_SMD_solvation_energy_kJ_per_mol": -1084.6, "B3LYP-D4_zero_point_energy_kJ_per_mol": 276.8, "symmetry_number": 1, "searched": {"relaxations by the learned potential": 264, "constitutions ranked by DFT": 11, "forms that DFT began to relax": 6}, "B3LYP-D4_harmonic_wavenumbers_cm⁻¹": "112 128 152 168 189 208 211 227 238 261 288 298 306 310 338 367 387 403 433 473 635 651 699 744 765 793 841 1030 1580 1603 1605 3685 3691 3698 3712 3721 3763 3764 3793", "B3LYP-D4_atoms_Å": "W 0.000 0.000 0.000; O -1.759 0.113 -0.561; O 0.034 1.249 1.143; O 0.426 -1.537 -1.572; O -0.051 -1.456 1.135; O 2.125 0.022 -0.016; O 0.387 1.229 -1.711; H 2.605 0.819 0.278; H 0.790 -2.410 -1.340; H -2.130 -0.451 -1.267; H -0.243 1.223 -2.455; H -0.155 -2.393 0.884; H 2.653 -0.426 -0.703; H 1.287 1.324 -2.076; H 0.783 -1.296 -2.445", "its_clusters_with_outer_waters": [{"hydrogen_bonds_given_to_the_outer_waters": 8, "hydrogen_bonds_taken_from_them": 1, "ωB97M-V_charge_on_them_e": 0.86, "B3LYP-D4_bonds_to_the_centre_Å": {"O": [1.72], "OH": [1.832, 1.859], "H₂O": [2.07, 2.09, 2.264]}, "ωB97M-V_chemical_potential_less_that_with_no_outer_waters_kJ_per_mol": -92.4}, {"hydrogen_bonds_given_to_the_outer_waters": 7, "hydrogen_bonds_taken_from_them": 0, "ωB97M-V_charge_on_them_e": 0.85, "B3LYP-D4_bonds_to_the_centre_Å": {"O": [1.717], "OH": [1.828, 1.842], "H₂O": [2.087, 2.122, 2.239]}, "ωB97M-V_chemical_potential_less_that_with_no_outer_waters_kJ_per_mol": -80.7}, {"hydrogen_bonds_given_to_the_outer_waters": 8, "hydrogen_bonds_taken_from_them": 0, "ωB97M-V_charge_on_them_e": 0.9, "B3LYP-D4_bonds_to_the_centre_Å": {"O": [1.715], "OH": [1.831, 1.862], "H₂O": [2.067, 2.106, 2.247]}, "ωB97M-V_chemical_potential_less_that_with_no_outer_waters_kJ_per_mol": -87.3}], "the_first_cluster's_B3LYP-D4_atoms_Å": "W 0.000 0.000 0.000; O -1.800 -0.221 -0.264; O 0.004 1.145 1.283; O 0.283 -1.286 -1.842; O 0.411 -1.570 0.907; O 2.031 0.253 -0.309; O -0.094 1.388 -1.560; H 2.521 1.152 -0.249; H 0.631 -2.181 -1.646; H -2.327 -0.600 -1.079; H -0.712 1.202 -2.345; H 0.901 -2.339 0.483; H 2.602 -0.411 -0.827; H 0.748 1.794 -1.949; H 0.888 -0.899 -2.548; O 3.480 -1.436 -1.622; H 3.198 -1.226 -2.534; H 4.433 -1.186 -1.548; O 2.076 2.355 -2.630; H 1.969 3.171 -3.141; H 2.635 2.576 -1.846; O -1.600 0.908 -3.628; H -1.038 0.619 -4.398; H -2.108 1.673 -3.938; O 1.724 -3.282 -0.583; H 2.542 -2.829 -0.893; H 1.934 -4.221 -0.465; O 1.743 3.377 1.855; H 1.269 4.211 1.713; H 1.064 2.681 1.750; O 1.909 -0.271 -3.668; H 1.321 -0.198 -4.457; H 2.065 0.655 -3.383; O 0.656 2.054 -7.398; H 0.220 2.896 -7.191; H 1.603 2.265 -7.401; O 0.022 0.088 -5.627; H 0.248 0.794 -6.286; H -0.291 -0.670 -6.144; O 5.779 1.662 0.370; H 5.941 0.878 -0.204; H 6.498 2.279 0.165; O 3.273 2.478 -0.210; H 4.211 2.266 0.040; H 2.836 2.929 0.556; O -3.054 -0.973 -2.316; H -2.592 -0.366 -2.947; H -2.821 -1.872 -2.598; O 6.073 -0.605 -1.252; H 6.635 -1.282 -0.840; H 6.524 -0.383 -2.083"}, {"species": "[WO(OH)(H₂O)₄]²⁺", "spin": "doublet", "spins_tried": ["doublet"], "ωB97M-V_⟨S²⟩": 0.755, "coordination_number": 6, "shape": "distorted octahedral", "opposite_each_other": ["H₂O and H₂O", "H₂O and O", "H₂O and OH"], "bonds_to_the_centre": [{"donor": "O", "B3LYP-D4_lengths_Å": [1.702], "ωB97M-V_bond_orders": [1.92]}, {"donor": "OH", "B3LYP-D4_lengths_Å": [1.911], "ωB97M-V_bond_orders": [0.88]}, {"donor": "H₂O", "B3LYP-D4_lengths_Å": [2.075, 2.089, 2.2, 2.259], "ωB97M-V_bond_orders": [0.45, 0.44, 0.33, 0.26]}], "ωB97M-V_charges_e": {"W": 1.97, "H₂O, on average": 0.25, "O": -0.57, "OH": -0.38}, "ωB97M-V_spin_on_the_centre": 0.99, "most_positive_proton": {"on": "O", "ωB97M-V_charge_e": 0.468, "B3LYP-D4_bond_length_Å": 0.975}, "ωB97M-V_levels_eV": {"highest filled": -9.305, "lowest empty": -0.506}, "ωB97M-V_dipole_D": 14.55, "ωB97M-V_SMD_solvation_energy_kJ_per_mol": -1062.0, "B3LYP-D4_zero_point_energy_kJ_per_mol": 303.7, "symmetry_number": 1, "searched": {"relaxations by the learned potential": 264, "constitutions ranked by DFT": 10, "forms that DFT began to relax": 6}, "B3LYP-D4_harmonic_wavenumbers_cm⁻¹": "58i 78 93 120 135 160 173 187 206 216 220 236 259 261 290 305 314 371 396 434 464 487 632 646 696 701 753 894 997 1575 1577 1579 1594 3685 3688 3716 3722 3737 3762 3771 3789 3797", "B3LYP-D4_atoms_Å": "W 0.000 0.000 0.000; O -1.097 -1.510 0.939; O -2.083 0.664 -0.568; O -0.585 1.383 1.608; O 0.542 1.618 -1.180; O 1.471 -0.247 0.820; O 0.055 -1.125 -1.543; H -1.755 -1.303 1.628; H -1.388 -2.303 0.452; H -2.814 0.596 0.071; H -2.202 1.506 -1.042; H 0.139 1.758 2.140; H -1.206 2.109 1.419; H 0.328 2.540 -0.946; H 0.720 1.555 -2.136; H 0.472 -0.825 -2.369", "its_clusters_with_outer_waters": [{"hydrogen_bonds_given_to_the_outer_waters": 8, "hydrogen_bonds_taken_from_them": 1, "ωB97M-V_charge_on_them_e": 0.79, "B3LYP-D4_bonds_to_the_centre_Å": {"O": [1.714], "OH": [1.936], "H₂O": [2.045, 2.065, 2.136, 2.303]}, "ωB97M-V_chemical_potential_less_that_with_no_outer_waters_kJ_per_mol": -77.5}, {"hydrogen_bonds_given_to_the_outer_waters": 8, "hydrogen_bonds_taken_from_them": 2, "ωB97M-V_charge_on_them_e": 0.76, "B3LYP-D4_bonds_to_the_centre_Å": {"O": [1.718], "OH": [1.933], "H₂O": [2.048, 2.067, 2.157, 2.257]}, "ωB97M-V_chemical_potential_less_that_with_no_outer_waters_kJ_per_mol": -74.5}, {"hydrogen_bonds_given_to_the_outer_waters": 9, "hydrogen_bonds_taken_from_them": 2, "ωB97M-V_charge_on_them_e": 0.79, "B3LYP-D4_bonds_to_the_centre_Å": {"O": [1.714], "OH": [1.946], "H₂O": [2.075, 2.076, 2.1, 2.293]}, "ωB97M-V_chemical_potential_less_that_with_no_outer_waters_kJ_per_mol": -81.9}], "the_first_cluster's_B3LYP-D4_atoms_Å": "W 0.000 0.000 0.000; O -1.784 -0.941 0.336; O -1.373 1.245 -1.366; O -0.558 1.587 1.316; O 1.410 1.292 -0.780; O 0.972 -0.786 1.173; O 0.201 -1.144 -1.549; H -2.377 -0.779 1.150; H -2.292 -1.409 -0.416; H -2.305 1.443 -1.095; H -1.034 2.050 -1.846; H -0.031 2.425 1.184; H -1.516 1.830 1.492; H 1.440 2.212 -0.356; H 1.544 1.362 -1.783; H 0.815 -0.890 -2.257; O -3.208 -0.495 2.432; H -3.319 0.484 2.365; H -4.103 -0.865 2.384; O -3.090 2.140 1.788; H -3.337 2.962 2.238; H -3.530 2.148 0.903; O -3.970 0.955 -5.048; H -4.804 1.094 -4.573; H -3.690 1.847 -5.309; O 1.620 1.568 -3.350; H 2.496 1.750 -3.723; H 1.229 0.814 -3.877; O 1.140 3.476 0.584; H 0.819 4.246 0.045; H 1.863 3.798 1.179; O 0.440 -0.459 -4.635; H -0.507 -0.456 -4.343; H 0.416 -0.375 -5.600; O 0.227 5.365 -1.116; H -0.593 5.799 -0.835; H -0.051 4.698 -1.789; O -3.964 1.775 -0.752; H -4.362 2.477 -1.291; H -4.549 1.007 -0.855; O -0.416 3.294 -2.808; H 0.374 2.804 -3.146; H -0.963 3.482 -3.586; O 3.146 4.234 2.268; H 3.824 4.791 1.852; H 2.836 4.754 3.026; O -2.078 -0.374 -3.547; H -2.755 0.118 -4.070; H -1.810 0.236 -2.823; O -3.000 -2.086 -1.628; H -2.759 -1.524 -2.410; H -3.967 -2.041 -1.563"}], "run_times": ["a search by a learned potential (OrbMol-v2, with a cheap continuum), with single points by B3LYP-D4 in C-PCM water in PySCF, 3 runs (3 to 21 atoms): 18 to 163 s each on 8 vCPUs (AMD EPYC, Intel Xeon).", "relaxation of the likeliest forms by B3LYP-D4 in C-PCM water, in PySCF, 2 runs (15 to 19 atoms): 402 to 661 s each on 8 vCPUs (AMD EPYC).", "a search by a learned potential (OrbMol-v2, with a cheap continuum), with single points and forces by B3LYP-D4 in C-PCM water in PySCF, 2 runs (18 to 19 atoms): 225 to 243 s each on 8 vCPUs (AMD EPYC).", "relaxation of the likeliest forms by B3LYP-D4 in C-PCM water, in PySCF (3 atoms): 17 s on 4 vCPUs (AMD EPYC).", "vibrations by B3LYP-D4 in C-PCM water, in PySCF, 2 runs (2 to 3 atoms): 5 to 7 s each on 4 vCPUs (AMD EPYC).", "def2-TZVPD single points in PySCF, in four functionals in SMD water, and in ωB97M-V also in C-PCM and a vacuum, 8 runs (2 to 16 atoms): 5 to 606 s each on 4 vCPUs (AMD EPYC, Intel Xeon).", "vibrations by B3LYP-D4 in C-PCM water, in PySCF, 2 runs (15 to 16 atoms): 214 to 318 s each on 16 vCPUs (AMD EPYC, Intel Xeon).", "a search for forms with more bound waters by a learned potential (OrbMol-v2, with a cheap continuum), with single points by B3LYP-D4 in C-PCM water in PySCF (18 atoms): 55 s on 8 vCPUs (AMD EPYC).", "a search of outer waters by a learned potential (OrbMol-v2, with a cheap continuum), 6 runs (51 to 52 atoms): 1,000 to 1,758 s each on 32 vCPUs (AMD EPYC, Intel Xeon).", "relaxation with outer waters by B3LYP-D4 in C-PCM water, in PySCF, 12 runs (51 to 52 atoms): 623 to 2,272 s each on 16 vCPUs (AMD EPYC, Intel Xeon).", "a search of outer waters by a learned potential (OrbMol-v2, with a cheap continuum), with a closed-shell stand-in for the centre, 6 runs (51 to 52 atoms): 1,048 to 1,712 s each on 32 vCPUs (AMD EPYC).", "vibrations with outer waters by B3LYP-D4 in C-PCM water, in PySCF, 15 runs (51 to 52 atoms): 1,274 to 1,819 s each on 32 vCPUs (AMD EPYC, Intel Xeon).", "def2-TZVPD single points in PySCF, in three functionals in SMD water, 6 runs (51 to 52 atoms): 1,131 to 2,659 s each on 16 vCPUs (AMD EPYC, Intel Xeon).", "relaxation by B3LYP-D4 in C-PCM water, in PySCF (2 atoms): 17 s on 4 vCPUs (AMD EPYC)."]}